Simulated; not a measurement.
{"formula": "ThNbC2", "space_group": "Pnma", "property": "optical response and colour of a metal", "method": {"name": "r²SCAN", "program": "dft", "known_error": "In our tests on 21 metals, its reflectance near 633 nm missed the measured one by 4 percentage points in the median, but by 19 to 28 in copper, TiN and AuAl₂, and in an earlier test by 38 in VN."}, "notes": ["The spectrum is that of independent particles, without local fields or spin–orbit coupling. The free electrons' damping isn't calculated, but taken as 0.1 eV. The transitions between bands are smeared by 0.1 eV, and their lifetimes, which would smooth peaks and dips, are left out.", "A reflectance is a flat surface's at normal incidence, and the colour is that of its mirror reflection in daylight. They and ε are means over polarisations. The film is free-standing and has that mean ε, and the sunlight is AM1.5G. The sphere is far smaller than the wavelength, and a value for a range is a mean over photon energy.", "The lowest plasmon is taken as the first energy at which ε₁ rises through zero with an ε₂ under 2, or under 5 if that zero is sharp. The strongest peak of energy loss can lie far higher. Over 8 eV ε₁ often grazes zero, so the plasmon can be many eV wide, and another zero could have counted. Its energy hasn't been tested against measurement."], "values": {"unscreened_plasma_energy_of_free_electrons_eV": 2.81, "least_unscreened_plasma_energy_over_polarisations_eV": 2.25, "polarisation_of_plasmon_and_onset": "along c", "lowest_plasmon_eV": 15.99, "interband_onset_eV": null, "reflectance_percent": {"450 nm": 44, "550 nm": 44, "633 nm": 44, "650 nm": 43}, "permittivity_at_633_nm": {"ε1": 8.2, "ε2": 16}, "interband_ε2": {"0.5 eV": 42, "0.75 eV": 32, "1 eV": 19, "1.25 eV": 18, "1.5 eV": 16, "2 eV": 16, "3 eV": 11, "5 eV": 10}, "colour_CIELAB": {"L*": 72, "a*": 0, "b*": 1, "C*": 1}, "sunlight_absorbed_by_an_opaque_piece_percent": 53, "daylight_through_a_10_nm_film_percent": 30, "width_of_hyperbolic_range_eV": 0.0, "absorption_of_a_small_sphere_in_water_um2_per_um3": {"400 to 700 nm": 13, "700 to 1350 nm": 6.6}, "mean_interband_ε2_from_800_to_2500_nm": 24}, "structure": {"cell": {"a": 6.001, "b": 3.531, "c": 11.385}, "sites": [["Th", "4c", 0.0822, 0.25, 0.1415], ["Nb", "4c", 0.4153, 0.25, 0.8939], ["C", "4c", 0.165, 0.25, 0.7532], ["C", "4c", 0.2166, 0.25, 0.4831]], "relaxed_in": "r²SCAN", "starting_structure": "a calculated one, made by putting other elements into a structure from the Materials Project or the Crystallography Open Database and relaxing it with the learned potential PET-OMat"}, "ground_state": {"method": "r²SCAN", "program": "dft", "energy_above_hull_meV_per_atom": 0, "magnetic_order": "none"}, "notes_on_the_results": {"notes": ["The free electrons' plasma energy is 2.81 eV (2.3 along a, 2.8 along b and 3.3 along c). The plasmon is given for light polarised along c, where the crystal conducts best. That polarisation's ε₁ first rises through zero at 1.09 eV, but with an ε₂ of 18 that is too damped to count as a plasmon. The lowest zero that is sharp, or has little loss, is the plasmon at 15.99 eV.", "For light polarised along c, the ε₂ of the transitions between bands is already over 1 at 0.3 eV, the lowest energy that is looked at, so no onset is given. A clear window, in which it stays under 1 just above the plasmon, is looked for only where the plasmon lies under 5 eV.", "At 633 nm, by axis, ε is 7.3 + 12i along a, 9.1 + 12i along b and 8.2 + 24i along c. Depending on the polarisation, it reflects 39% along a, 39% along b and 52% along c, a contrast of 13 points.", "The absorption of a small sphere of it in water has no strong, clear peak between 0.5 and 5 eV, but rises to 43 μm² per μm³ by 5 eV. The sphere's plasmon needs ε₁ near −3.5 and a small ε₂.", "From 7.51 eV to 7.96 eV, ε₁ is negative for one polarisation and positive for another, and that is the widest of several such stretches. But to count as hyperbolic it has to be larger in size than ε₂ in both, and no such range is 0.05 eV wide. Within that stretch it comes nearest at 7.57 eV, where ε is 0.50 + 8.4i along a, −0.49 + 8.3i along b and −0.33 + 8.2i along c."]}, "run_times": {"this_property": ["r²SCAN single point with independent-particle optics (16 atoms, 252 k-points, 126-point k-mesh for the optics, 209 bands, k·p interpolation between the k-points): 68 s on 4 vCPUs (AMD EPYC)."]}}